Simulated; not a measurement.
{"formula": "Cs5Br2Cl3", "space_group": "C2/m", "property": "relaxed structure and formation energy", "method": {"name": "r²SCAN+rVV10", "program": "dft"}, "notes": ["A learned potential took the relaxation's first steps, and DFT finished it. No distortion of lower symmetry was looked for, except any that an order of spins or orbitals brings, so the crystal may be unstable against one.", "The hull is built from a list of measured and predicted phases of these elements, in the same method. Most of those were relaxed by a learned potential and then loosely by DFT, which in a few left the potential's cell as it was.", "A label such as Cs1 counts that element's sites, in the structure's order.", "The formation energy is relative to bcc Cs, solid Br₂ and Cl₂ molecules.", "Our list of phases has no other structure of this formula, so none was compared.", "The gap of a halide in r²SCAN+rVV10 is typically 25 to 35% too narrow, by our tests."], "values": {"formation_energy_eV_per_atom": -2.155, "energy_above_hull_meV_per_atom": 74, "cohesive_energy_eV_per_atom": 3.23, "band_gap_eV": 5.01, "gap_is_direct": true, "least_direct_gap_eV": 5.01, "density_g_per_cm3": 3.53, "volume_Å3_per_atom": 43.81, "magnetic_order": "none", "dimensions_of_bonding": 3, "is_polar": false, "nearest_neighbours_Å": {"Cs–Cl": 3.31, "Cs–Br": 3.7}, "neighbours": {"Cs1": "2 Cl at 3.31 Å (180° apart) and 4 Br at 3.76 Å [CsCl₂Br₄ octahedron, angles 79 to 101°]", "Cs2": "3 Cl (1 at 3.35 and 2 at 3.48 Å) and 3 Br (2 at 3.70 and 1 at 3.73 Å) [CsCl₃Br₃ octahedron, angles 80 to 97°]", "Cs3": "4 Cl (2 at 3.33, 1 at 3.40 and 1 at 3.43 Å) and 2 Br at 3.72 Å [CsCl₄Br₂ octahedron, angles 79 to 98°]", "Br": "7 Cs at 3.70 to 3.76 Å", "Cl1": "6 Cs (2 at 3.43 and 4 at 3.48 Å)", "Cl2": "5 Cs at 3.31 to 3.40 Å"}, "lowest_mixture_of_other_formulas": [{"formula": "CsCl", "space_group": "Pm-3m", "share_of_atoms": 0.6, "formation_energy_eV_per_atom": -2.341, "structure_is_from": "the Materials Project"}, {"formula": "CsBr", "space_group": "Pm-3m", "share_of_atoms": 0.4, "formation_energy_eV_per_atom": -2.06, "structure_is_from": "the Materials Project"}], "energy_above_that_mixture_meV_per_atom": 74}, "structure": {"cell": {"a": 17.973, "b": 4.757, "c": 12.779, "beta": 126.7}, "sites": [["Cs", "2a", 0, 0, 0], ["Cs", "4i", 0.0965, 0, 0.4153], ["Cs", "4i", 0.2905, 0, 0.196], ["Br", "4i", 0.333, 0, 0.7323], ["Cl", "2d", 0, 0.5, 0.5], ["Cl", "4i", 0.1142, 0, 0.8716]], "relaxed_in": "r²SCAN+rVV10", "before_relaxation": {"source": "a calculated one from the Alexandria database", "space_group": "C2/m", "cell": {"a": 18.165, "b": 4.963, "c": 13.074, "beta": 126.07}, "sites": [["Cs", "2a", 0, 0, 0], ["Cs", "4i", 0.0934, 0, 0.4126], ["Cs", "4i", 0.2952, 0, 0.1938], ["Br", "4i", 0.33, 0, 0.7322], ["Cl", "2d", 0, 0.5, 0.5], ["Cl", "4i", 0.114, 0, 0.8732]]}}, "notes_on_the_results": {"notes": ["The relaxed crystal is itself among the listed phases, one from Alexandria.", "No moments survive from a start with parallel spins.", "The band gap is direct, at Γ."], "on_the_method": {"known_error": "On compounds with a large volume per atom in our tests, it missed measured formation enthalpies by 0.06 eV per atom and volumes by 1.7% on average. Its competing phases and elements may have used any of our builds. Put on one zero, their energies agreed within 0.13 meV per atom in nine of ten, but about one magnetic run in fifty ended in another state."}}, "run_times": {"relaxation_and_ground_state": ["The learned potential PET-MAD, first guess at the structure, which DFT may not use (10 atoms): 17 s on 4 vCPUs (Intel Xeon).", "r²SCAN+rVV10 single point (10 atoms, 24 k-points, spin-polarised): 16 s on 4 vCPUs (Intel Xeon).", "r²SCAN+rVV10 relaxation, 2 runs (10 atoms): 8 s (24 k-points, 6 steps) and 10 s (108 k-points, 2 steps) on 16 vCPUs (Intel Xeon).", "r²SCAN+rVV10 single point with band energies, 2 runs (10 atoms, 24 k-points): 8 s (bands at 29 k-points) and 11 s (bands at 74 k-points) on 16 vCPUs (Intel Xeon).", "Together these used 12 vCPU-minutes."]}}